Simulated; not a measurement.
{"formula": "Pd7Ag", "space_group": "Fm-3m", "property": "orbital make-up of the electronic states", "method": {"name": "r²SCAN, with Löwdin's projections of the states", "program": "our DFT code", "known_error": "In our tests on 61 crystals, our DFT code and VASP agreed within 0.05 eV on a centre and 1 point on a share nine times in ten, but another choice of orbitals often changes a share by 10 to 60% of itself, and typically moves a centre by 0.1 eV, or by 0.3 for an early metal's d and 0.7 for a metal's p."}, "notes": ["Our DFT code projects the states on free atoms' orbitals, made orthogonal by Löwdin's method, and our own script averages over energy, so counts and shares are approximate.", "A shell's centre is the mean energy of the middle 80% of its filled states, over all its element's atoms, and its marks are the means around their 10% and 90% points. Its count includes its share of the bonds, so a formally empty shell has one too.", "Energies are from the Fermi level, and states are counted down to −12 eV. A shell may have gaps between its marks, so its centre is a mean and needn't be a level. Weight in a distant band can pull a mark far out, and the centre too.", "Densities of states are of both spins, and are converged to about 5%, except beside narrow peaks and in dips. Those at the Fermi level are averaged over about 0.1 eV, so beside a steep edge they take in its tail.", "The rest of the states lies in shells that aren't named, such as most elements' outer s, or in no orbital, as between the atoms. Most metals' empty p shells aren't projected on, so their neighbours' counts and shares take in part of that weight."], "caution": "The crystal's structure or ground state is in some doubt; see the notes after the results.", "values": {"filled_shells": {"Pd 4d": {"electrons_per_atom": 9.3, "centre_eV": -2.41, "lower_mark_eV": -4.6, "upper_mark_eV": -0.5}, "Ag 4d": {"electrons_per_atom": 9.8, "centre_eV": -4.15, "lower_mark_eV": -5.2, "upper_mark_eV": -1.7}}, "states_at_the_fermi_level_per_eV_per_atom": 1.14, "mean_states_per_eV_per_atom_in_ranges_from_the_fermi_level": {"−1.5 to 0 eV": 1.85, "−0.3 to 0 eV": 1.44, "0 to 0.3 eV": 0.94, "0 to 1.5 eV": 0.41}, "shares_at_the_fermi_level_percent": {"Pd 4d": 92, "Ag 4d": 1, "the rest": 7}, "states_at_the_fermi_level_per_eV_per_atom_of_its_element": {"Pd 4d": 1.19, "Ag 4d": 0.1}}, "structure": {"cell": {"a": 7.868}, "sites": [["Pd", "4a", 0, 0, 0], ["Pd", "24d", 0, 0.25, 0.25], ["Ag", "4b", 0.5, 0.5, 0.5]], "relaxed_in": "r²SCAN", "starting_structure": "a calculated one from the Alexandria database"}, "ground_state": {"method": "r²SCAN", "program": "our DFT code", "energy_above_hull_meV_per_atom": 3, "magnetic_order": "ferromagnetic"}, "notes_on_the_results": {"notes": ["Within 1.5 eV of the Fermi level the density of states, per eV and atom and averaged over about 0.1 eV, is highest (2.19) at −0.75 eV. Within 1.5 eV of the Fermi level it is lowest (0.22) at +0.95 eV.", "The remaining notes are on the crystal's structure and ground state.", "DFT often gives a metal weak moments that the real one lacks, so this one's may not be real."]}, "run_times": {"this_property": ["Our DFT code, r²SCAN single point with density of states, 2 runs (8 atoms, 15×15×15 k-mesh for the density of states, spin-polarised): 18 s (8×8×8 k-mesh) and 27 s (12×12×12 k-mesh) on 16 vCPUs (AMD EPYC)."]}}